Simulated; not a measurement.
{"formula": "ZnFeCrO4", "space_group": "Imma", "property": "infrared spectrum", "method": {"name": "r²SCAN+U (U = 2.5 eV on Fe and 1 eV on Cr), from the harmonic vibrations at Γ and the Born charges, with those charges from Berry phases, and with the electronic permittivity in HSE06", "program": "dft", "known_error": "In our tests of r²SCAN on 200 measured infrared and Raman lines of 41 crystals, half of the frequencies were within 1.6% and nine in ten within 7%, soft ones worst, but no intensity was compared with a measurement; none of those tests was on a magnet."}, "notes": ["In our tests HSE06's electronic permittivity was 5% below the measured one in MnO, and 7 to 25% below PBEsol+U's in four oxides.", "By symmetry, the optical modes are 5Ag + 2B1g + 4B2g + 4B3g, seen in Raman spectra alone; 8B1u + 6B2u + 6B3u, seen in infrared spectra alone; and 4Au, seen in neither.", "Only a few kinds of bond are examined in naming a mode's motion, so it may also stretch others.", "The lines are at their harmonic, transverse frequencies. Stability away from Γ wasn't calculated. Intensities are areas, averaged over directions and for a mole of the formula as it's written. A relative one has the largest as 100, and is null where symmetry forbids the line. Brackets give the direction of the field that is absorbed. Only the main shares of the kinetic energy are given.", "The remaining notes are on the crystal's structure and ground state.", "In our tests on oxides, the gap in r²SCAN with a U missed measured ones by 0.5 eV on average, and was about as often too wide as too narrow.", "r²SCAN+U can choose the wrong magnetic order, or give one to a crystal that really has none."], "values": {"infrared_active_lines": 20, "strongest_line_cm-1": 448, "its_intensity_km_per_mol": 1069, "total_intensity_km_per_mol": 4952, "highest_polar_longitudinal_frequency_cm-1": 676, "lines": [{"frequency_cm-1": 145, "symmetry": "B3u (∥ a)", "relative_intensity": 2, "raman_active": false, "kinetic_energy": "Fe 72%, Cr 16%"}, {"frequency_cm-1": 151, "symmetry": "Au", "relative_intensity": null, "raman_active": false, "kinetic_energy": "Fe 79%"}, {"frequency_cm-1": 155, "symmetry": "B3u (∥ a)", "relative_intensity": 0, "raman_active": false, "kinetic_energy": "Zn 45%, Fe 45%"}, {"frequency_cm-1": 173, "symmetry": "B2u (∥ b)", "relative_intensity": 5, "raman_active": false, "kinetic_energy": "Zn 50%, Cr 32%, O 18%"}, {"frequency_cm-1": 177, "symmetry": "B2g", "relative_intensity": null, "raman_active": true, "kinetic_energy": "Zn 96%"}, {"frequency_cm-1": 178, "symmetry": "Ag", "relative_intensity": null, "raman_active": true, "kinetic_energy": "Zn 95%"}, {"frequency_cm-1": 181, "symmetry": "B2u (∥ b)", "relative_intensity": 0, "raman_active": false, "kinetic_energy": "Cr 54%, Fe 27%, O 18%"}, {"frequency_cm-1": 182, "symmetry": "B1u (∥ c)", "relative_intensity": 3, "raman_active": false, "kinetic_energy": "Zn 58%, Fe 17%"}, {"frequency_cm-1": 182, "symmetry": "B3g", "relative_intensity": null, "raman_active": true, "kinetic_energy": "Zn 94%"}, {"frequency_cm-1": 248, "symmetry": "B1u (∥ c)", "relative_intensity": 10, "raman_active": false, "kinetic_energy": "Fe 65%, Cr 30%"}, {"frequency_cm-1": 262, "symmetry": "Au", "relative_intensity": null, "raman_active": false, "kinetic_energy": "Cr 71%, Fe 17%"}, {"frequency_cm-1": 307, "symmetry": "B3u (∥ a)", "relative_intensity": 47, "raman_active": false, "kinetic_energy": "Fe 40%, Zn 23%, O 19%"}, {"frequency_cm-1": 335, "symmetry": "B2u (∥ b)", "relative_intensity": 0, "raman_active": false, "kinetic_energy": "Fe 37%, Cr 26%, Zn 20%"}, {"frequency_cm-1": 351, "symmetry": "B1g", "relative_intensity": null, "raman_active": true, "kinetic_energy": "O 100%"}, {"frequency_cm-1": 353, "symmetry": "B1u (∥ c)", "relative_intensity": 30, "raman_active": false, "kinetic_energy": "Fe 60%, Cr 15%"}, {"frequency_cm-1": 363, "symmetry": "B2g", "relative_intensity": null, "raman_active": true, "kinetic_energy": "O 100%"}, {"frequency_cm-1": 377, "symmetry": "B3u (∥ a)", "relative_intensity": 44, "raman_active": false, "kinetic_energy": "O 82%"}, {"frequency_cm-1": 397, "symmetry": "B3g", "relative_intensity": null, "raman_active": true, "kinetic_energy": "O 100%", "motion": "stretches Cr–O"}, {"frequency_cm-1": 398, "symmetry": "Ag", "relative_intensity": null, "raman_active": true, "kinetic_energy": "O 99%"}, {"frequency_cm-1": 414, "symmetry": "B1u (∥ c)", "relative_intensity": 31, "raman_active": false, "kinetic_energy": "Cr 44%, O 34%, Fe 20%"}, {"frequency_cm-1": 419, "symmetry": "Au", "relative_intensity": null, "raman_active": false, "kinetic_energy": "O 81%, Cr 17%", "motion": "stretches Cr–O"}, {"frequency_cm-1": 423, "symmetry": "B2u (∥ b)", "relative_intensity": 29, "raman_active": false, "kinetic_energy": "O 75%, Cr 21%", "motion": "stretches Cr–O"}, {"frequency_cm-1": 432, "symmetry": "B1g", "relative_intensity": null, "raman_active": true, "kinetic_energy": "O 100%", "motion": "stretches Cr–O"}, {"frequency_cm-1": 434, "symmetry": "B3u (∥ a)", "relative_intensity": 37, "raman_active": false, "kinetic_energy": "O 76%, Cr 21%"}, {"frequency_cm-1": 448, "symmetry": "B2u (∥ b)", "relative_intensity": 100, "raman_active": false, "kinetic_energy": "O 65%, Cr 33%", "motion": "stretches Cr–O"}, {"frequency_cm-1": 462, "symmetry": "B1u (∥ c)", "relative_intensity": 53, "raman_active": false, "kinetic_energy": "Cr 55%, O 40%", "motion": "stretches Cr–O"}, {"frequency_cm-1": 477, "symmetry": "B3g", "relative_intensity": null, "raman_active": true, "kinetic_energy": "O 95%", "motion": "stretches Zn–O and Cr–O"}, {"frequency_cm-1": 478, "symmetry": "Ag", "relative_intensity": null, "raman_active": true, "kinetic_energy": "O 96%", "motion": "stretches Cr–O and Zn–O"}, {"frequency_cm-1": 478, "symmetry": "B2g", "relative_intensity": null, "raman_active": true, "kinetic_energy": "O 97%", "motion": "stretches Zn–O and Cr–O"}, {"frequency_cm-1": 486, "symmetry": "Au", "relative_intensity": null, "raman_active": false, "kinetic_energy": "O 98%"}, {"frequency_cm-1": 489, "symmetry": "B1u (∥ c)", "relative_intensity": 3, "raman_active": false, "kinetic_energy": "O 95%", "motion": "stretches Cr–O"}, {"frequency_cm-1": 559, "symmetry": "B2u (∥ b)", "relative_intensity": 16, "raman_active": false, "kinetic_energy": "O 79%", "motion": "stretches Zn–O and Cr–O"}, {"frequency_cm-1": 564, "symmetry": "B1u (∥ c)", "relative_intensity": 22, "raman_active": false, "kinetic_energy": "O 80%", "motion": "stretches Zn–O and Cr–O"}, {"frequency_cm-1": 566, "symmetry": "B3u (∥ a)", "relative_intensity": 30, "raman_active": false, "kinetic_energy": "O 78%, Cr 17%", "motion": "stretches Zn–O and Cr–O"}, {"frequency_cm-1": 578, "symmetry": "B2g", "relative_intensity": null, "raman_active": true, "kinetic_energy": "O 99%"}, {"frequency_cm-1": 587, "symmetry": "Ag", "relative_intensity": null, "raman_active": true, "kinetic_energy": "O 99%"}, {"frequency_cm-1": 592, "symmetry": "B3g", "relative_intensity": null, "raman_active": true, "kinetic_energy": "O 99%", "motion": "stretches Cr–O"}, {"frequency_cm-1": 644, "symmetry": "B1u (∥ c)", "relative_intensity": 0, "raman_active": false, "kinetic_energy": "O 94%", "motion": "stretches Zn–O"}, {"frequency_cm-1": 674, "symmetry": "Ag", "relative_intensity": null, "raman_active": true, "kinetic_energy": "O 100%", "motion": "stretches Zn–O"}]}, "structure": {"cell": {"a": 5.93, "b": 5.943, "c": 8.372}, "sites": [["Zn", "4e", 0, 0.25, 0.6267], ["Fe", "4c", 0.25, 0.25, 0.25], ["Cr", "4a", 0, 0, 0], ["O", "8h", 0, 0.0192, 0.2377], ["O", "8i", 0.2256, 0.25, 0.0078]], "relaxed_in": "r²SCAN+U (U = 2.5 eV on Fe and 1 eV on Cr)", "starting_structure": "a calculated one from the Materials Project"}, "ground_state": {"method": "r²SCAN+U", "program": "dft", "energy_above_hull_meV_per_atom": 0, "magnetic_order": "ferrimagnetic"}, "notes_on_the_results": {"notes": ["The Born charges, as means over directions and each element's atoms, are 2.35 for Zn, 3.57 for Fe, 2.82 for Cr and −2.19 for O. A line's dipole needn't follow from the mean Born charges, since their principal values run from 2.87 to 4.96 for Fe and from 2.29 to 3.83 for Cr."]}, "run_times": {"this_property": ["r²SCAN+U finite-difference Γ-point phonons with their ground state (14 atoms, 5×5×5 k-mesh, spin-polarised): 2.1 min on 16 vCPUs (AMD EPYC).", "r²SCAN+U single point with Berry-phase polarisation, 9 runs (14 atoms, 5×5×5 k-mesh, spin-polarised): 22 to 45 s each on 4 vCPUs (AMD EPYC), summing to 5.3 min.", "r²SCAN+U single point with Berry-phase polarisation, 7 runs (14 atoms, 5×5×5 k-mesh, spin-polarised): 13 to 19 s each on 16 vCPUs (AMD EPYC), summing to 1.9 min.", "HSE06 single point (14 atoms, 3×3×3 k-mesh, spin-polarised): 15 s on 16 vCPUs (AMD EPYC).", "HSE06 DFPT permittivity and Born charges with their ground state (14 atoms, 3×3×3 k-mesh, further k-points of its own for the field's response, spin-polarised): 2.7 min on 16 vCPUs (AMD EPYC).", "Together these used 2.2 vCPU-hours."]}}